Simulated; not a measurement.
{"formula": "La2MgZn4Al3", "space_group": "P-4m2", "property": "optical response and colour of a metal", "method": {"name": "r²SCAN", "program": "dft", "known_error": "In our tests on 21 metals, its reflectance near 633 nm missed the measured one by 4 percentage points in the median, but by 19 to 28 in copper, TiN and AuAl₂, and in an earlier test by 38 in VN."}, "notes": ["The spectrum is that of independent particles, without local fields or spin–orbit coupling. The free electrons' damping isn't calculated, but taken as 0.1 eV. The transitions between bands are smeared by 0.1 eV, and their lifetimes, which would smooth peaks and dips, are left out.", "A reflectance is a flat surface's at normal incidence, and the colour is that of its mirror reflection in daylight. They and ε are means over polarisations. The film is free-standing and has that mean ε, and the sunlight is AM1.5G. The sphere is far smaller than the wavelength, and a value for a range is a mean over photon energy.", "r²SCAN misplaces the f levels of La, so the transitions from or to them are unreliable.", "The lowest plasmon is taken as the first energy at which ε₁ rises through zero with an ε₂ under 2, or under 5 if that zero is sharp. The strongest peak of energy loss can lie far higher. Over 8 eV ε₁ often grazes zero, so the plasmon can be many eV wide, and another zero could have counted. Its energy hasn't been tested against measurement."], "values": {"unscreened_plasma_energy_of_free_electrons_eV": 4.49, "least_unscreened_plasma_energy_over_polarisations_eV": 3.75, "polarisation_of_plasmon_and_onset": "across c", "lowest_plasmon_eV": 12.87, "interband_onset_eV": null, "reflectance_percent": {"450 nm": 58, "550 nm": 58, "633 nm": 58, "650 nm": 58}, "permittivity_at_633_nm": {"ε1": -1.0, "ε2": 26}, "interband_ε2": {"0.5 eV": 51, "0.75 eV": 26, "1 eV": 22, "1.25 eV": 25, "1.5 eV": 24, "2 eV": 25, "3 eV": 14, "5 eV": 7.6}, "plasmonic_quality_−ε1/ε2_at_633_nm": 0.04, "colour_CIELAB": {"L*": 81, "a*": 1, "b*": 0, "C*": 1}, "sunlight_absorbed_by_an_opaque_piece_percent": 40, "daylight_through_a_10_nm_film_percent": 20, "width_of_hyperbolic_range_eV": 0.0, "absorption_of_a_small_sphere_in_water_um2_per_um3": {"400 to 700 nm": 14, "700 to 1350 nm": 5.6}, "mean_interband_ε2_from_800_to_2500_nm": 27}, "structure": {"cell": {"a": 4.371, "c": 10.799}, "sites": [["La", "2g", 0, 0.5, 0.2627], ["Mg", "1a", 0, 0, 0], ["Zn", "1c", 0.5, 0.5, 0.5], ["Zn", "1d", 0, 0, 0.5], ["Zn", "2g", 0, 0.5, 0.8592], ["Al", "1b", 0.5, 0.5, 0], ["Al", "2g", 0, 0.5, 0.6276]], "relaxed_in": "r²SCAN", "starting_structure": "a calculated one from the Alexandria database"}, "ground_state": {"method": "r²SCAN", "program": "dft", "energy_above_hull_meV_per_atom": 18, "magnetic_order": "none"}, "notes_on_the_results": {"notes": ["The free electrons' plasma energy is 4.49 eV (4.8 across c and 3.7 along c). The plasmon is given for light polarised across c, where the crystal conducts best. That polarisation's ε₁ first rises through zero at 1.06 eV, but with an ε₂ of 23 that is too damped to count as a plasmon. The lowest zero that is sharp, or has little loss, is the plasmon at 12.87 eV.", "For light polarised across c, the ε₂ of the transitions between bands is already over 1 at 0.3 eV, the lowest energy that is looked at, so no onset is given. A clear window, in which it stays under 1 just above the plasmon, is looked for only where the plasmon lies under 5 eV.", "At 633 nm, depending on the polarisation, it reflects 60% across c and 55% along c, a contrast of 4 points by the unrounded values.", "The absorption of a small sphere of it in water has no strong, clear peak between 0.5 and 5 eV, but rises to 68 μm² per μm³ by 5 eV. The sphere's plasmon needs ε₁ near −3.5 and a small ε₂.", "From 1.07 eV to 1.93 eV, ε₁ is negative for one polarisation and positive for another. But to count as hyperbolic it has to be larger in size than ε₂ in both, and no such range is 0.05 eV wide. Within that stretch it comes nearest at 1.60 eV, where ε is 5.7 + 22i across c and −5.5 + 23i along c."]}, "run_times": {"this_property": ["r²SCAN single point with independent-particle optics (10 atoms, 294 k-points, 147-point k-mesh for the optics, 130 bands, k·p interpolation between the k-points): 73 s on 4 vCPUs (AMD EPYC)."]}}